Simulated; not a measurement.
{"formula": "La3Pt2Ge4", "space_group": "C2/m", "property": "relaxed structure and formation energy", "method": {"name": "r²SCAN", "program": "dft", "known_error": "On alloys and other crystals with few anions or none in our tests, it missed measured formation enthalpies by 0.05 eV per atom and volumes by 1.5% on average. Its competing phases and elements may have used any of our builds. Put on one zero, their energies agreed within 0.13 meV per atom in nine of ten, but about one magnetic run in fifty ended in another state."}, "notes": ["A learned potential took the relaxation's first steps, and DFT finished it. No distortion of lower symmetry was looked for, except any that an order of spins or orbitals brings, so the crystal may be unstable against one.", "The values with spin–orbit coupling rest on a further run, with no atom moved. All the others leave it out.", "The hull is built from a list of measured and predicted phases of these elements, in the same method. Most of those were relaxed by a learned potential and then loosely by DFT, which in a few left the potential's cell as it was.", "In our tests the cohesive energies of 22 transition metals missed by 0.4 eV per atom on average, and a compound carries its elements' errors in proportion.", "The states at the Fermi level are averaged over about 0.1 eV.", "A label such as La1 counts that element's sites, in the structure's order.", "The formation energy is relative to double hcp La, fcc Pt and diamond Ge.", "Our list of phases has no other structure of this formula, so none was compared."], "structure": {"cell": {"a": 11.459, "b": 4.348, "c": 8.569, "beta": 100.76}, "sites": [["La", "2a", 0, 0, 0], ["La", "4i", 0.3351, 0, 0.3379], ["Pt", "4i", 0.3949, 0, 0.7229], ["Ge", "4i", 0.0548, 0, 0.3849], ["Ge", "4i", 0.2715, 0, 0.929]], "relaxed_in": "r²SCAN", "before_relaxation": {"source": "a guess, made by putting other elements into another crystal's structure, and relaxing or resizing it with learned potentials", "space_group": "C2/m", "cell": {"a": 11.376, "b": 4.35, "c": 8.542, "beta": 101.31}, "sites": [["La", "2a", 0, 0, 0], ["La", "4i", 0.3341, 0, 0.3376], ["Pt", "4i", 0.3932, 0, 0.7216], ["Ge", "4i", 0.0553, 0, 0.385], ["Ge", "4i", 0.275, 0, 0.9342]]}}, "values": {"formation_energy_eV_per_atom": -1.111, "energy_above_hull_meV_per_atom": 0, "cohesive_energy_eV_per_atom": 5.41, "band_gap_eV": 0.0, "states_at_fermi_level_per_eV_per_atom": 0.45, "unenhanced_sommerfeld_coefficient_mJ_per_K2_per_mol_of_atoms": 1.05, "density_g_per_cm3": 8.69, "volume_Å3_per_atom": 23.3, "magnetic_order": "none", "formation_energy_with_spin_orbit_eV_per_atom": -1.105, "band_gap_with_spin_orbit_eV": 0.0, "states_at_fermi_level_with_spin_orbit_per_eV_per_atom": 0.45, "dimensions_of_bonding": 3, "is_polar": false, "nearest_neighbours_Å": {"Pt–Ge": 2.46, "La–Ge": 3.23}, "neighbours": {"La1": "8 Ge (2 at 3.24, 2 at 3.28 and 4 at 3.37 Å) and 4 Pt at 3.28 Å", "La2": "8 Ge at 3.23 to 3.44 Å and 4 Pt (1 at 3.23, 1 at 3.24 and 2 at 3.38 Å)", "Pt": "3 Ge (1 at 2.46 and 2 at 2.47 Å) and 6 La at 3.23 to 3.38 Å", "Ge1": "2 Pt at 2.47 Å, 1 Ge at 2.53 Å and 6 La (1 at 3.24, 4 at 3.29 and 1 at 3.31 Å)", "Ge2": "1 Pt at 2.46 Å, 2 Ge at 2.58 Å and 6 La at 3.23 to 3.44 Å"}, "lowest_mixture_of_other_formulas": [{"formula": "La2PtGe3", "space_group": "Fmmm", "share_of_atoms": 0.667, "formation_energy_eV_per_atom": -1.054, "structure_is_from": "Alexandria"}, {"formula": "LaPtGe", "space_group": "I4_1md", "share_of_atoms": 0.333, "formation_energy_eV_per_atom": -1.206, "structure_is_from": "the Materials Project"}], "energy_above_that_mixture_meV_per_atom": -7}, "notes_on_the_results": {"notes": ["The relaxed crystal is itself among the listed phases, one built by analogy with a form of Ac₃Pt₂Ge₄.", "No lower state came from starting with parallel or opposed spins."]}, "run_times": {"relaxation_and_ground_state": ["The learned potential PET-MAD, first guess at the structure, which DFT may not use (9 atoms): 17 s on 4 vCPUs (AMD EPYC).", "r²SCAN single point, 4 runs (9 atoms): from 11 s (192 k-points, light settings) to 14 s (48 k-points, spin-polarised) on 4 vCPUs (AMD EPYC), summing to 50 s.", "r²SCAN single point, 9 runs: from 9 s (9 atoms, 162 k-points, spin-polarised, light settings) to 21 s (18 atoms, 96 k-points, spin-polarised, light settings) on 16 vCPUs (AMD EPYC), summing to 1.9 min.", "r²SCAN relaxation (9 atoms, 200 k-points, 6 steps): 16 s on 16 vCPUs (AMD EPYC).", "r²SCAN single point with band energies (9 atoms, 225 k-points, bands at 324 k-points): 25 s on 16 vCPUs (AMD EPYC).", "r²SCAN single point with density of states (9 atoms, 108 k-points, 864-point k-mesh for the density of states): 17 s on 16 vCPUs (AMD EPYC).", "r²SCAN+SOC single point with density of states (9 atoms, 108 k-points, 864-point k-mesh for the density of states): 43 s on 16 vCPUs (AMD EPYC).", "Together these used 63 vCPU-minutes."]}}